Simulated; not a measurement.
{"formula": "CrCoPt2", "space_group": "P4/mmm", "property": "phonon-limited electrical resistivity", "method": {"name": "Harmonic phonons and their coupling to each spin's electrons by linear response in PBEsol, without spin–orbit coupling, and then the Boltzmann equation with the spins held in the ground state's order, whose result our own script scales to the converged plasma energies", "program": "dft", "known_error": "It leaves out magnons and disorder of the spins, and in our tests it gave 0.24 to 0.79 times the measured resistivities of seven magnets that are ordered at 300 K, and Fe's current a polarisation of 21%, against 77% measured in a film (arXiv:2412.20531)."}, "notes": ["The mesh of phonons stands for a supercell 11 Å wide.", "The resistivity that is given without an axis is the inverse of the conductivity's mean over directions, any mean free path is a mean too, and each plasma energy a root mean square.", "Magnons and disorder of the spins are left out. They add to the resistivity and mix the two spins' currents, the more so the nearer the ordering temperature is, which isn't calculated here. Spin–orbit coupling, which mixes the spins, is left out too, and may matter with Pt.", "A magnet's phonons are interpolated plainly, with no correction from the mesh for the Fermi surface, which can put λ a fifth or more off.", "These numbers are for spins that are held in order, which can itself make directions differ. If the real crystal orders only below 300 K, or not at all, then at 300 K its current isn't polarised, and any disordered moments may scatter more than the phonons do.", "It's in PBEsol since we don't run r²SCAN's linear response on magnets.", "The remaining notes are on the crystal's structure and ground state.", "r²SCAN puts the magnetic metals Cr, Fe and Co too low in energy beside many of their compounds, so one that has been made can seem unstable, most of all where that element is among its competing phases.", "r²SCAN can give a metal moments that are too large, or that the real one lacks, and can choose the wrong order."], "caution": "Some of these results are doubtful; see the notes after them.", "structure": {"cell": {"a": 3.879, "c": 3.706}, "sites": [["Cr", "1a", 0, 0, 0], ["Co", "1c", 0.5, 0.5, 0], ["Pt", "2e", 0, 0.5, 0.5]], "relaxed_in": "r²SCAN", "starting_structure": "a calculated one from the Materials Project"}, "values": {"resistivity_300K_microohm_cm": 6.7, "resistivity_by_axis_300K_microohm_cm": {"a": 6.1, "c": 8.6}, "current_weighted_mean_free_path_300K_nm": 60, "currents_spin_polarisation_towards_the_majority_percent": -30, "largest_size_of_that_polarisation_along_any_direction_percent": 37, "carriers_by_spin": {"majority": {"plasma_energy_eV": 5.2, "states_at_fermi_level_per_eV_per_atom": 0.89, "electron_phonon_coupling_lambda": 0.41, "transport_electron_phonon_coupling": 0.47}, "minority": {"plasma_energy_eV": 2.1, "states_at_fermi_level_per_eV_per_atom": 0.045, "electron_phonon_coupling_lambda": 0.037, "transport_electron_phonon_coupling": 0.039}}}, "ground_state": {"method": "r²SCAN", "program": "dft", "energy_above_hull_meV_per_atom": 46, "magnetic_order": "ferrimagnetic"}, "notes_on_the_results": {"notes": ["The values aren't for the structure given, but for the one to which it relaxes again in PBEsol, where its volume is 5.2% smaller. The moments within its atoms' spheres are 26% below the ground state's, and its net moment is 1.15 μB per formula unit, against the ground state's 1.19.", "The current is shared between the spins by Ziman's formula, as if only phonons scattered, and no collision flipped a spin. Its polarisation is then −30% in the mean over directions, and runs from −37% to −11% with the direction.", "Any mean free path isn't scaled to the converged plasma energies, and its convergence wasn't checked. With an eighth of the points on the mesh for the Fermi surface, the resistivity differs by up to 10%. For any spin that carries much of the current, the full mesh's density of states is within 3% of the converged one. The phonons' own mesh wasn't refined. The phonons were calculated directly at none of the wavevectors that would double the primitive cell, so an instability there could be missed."]}, "run_times": {"this_property": ["PBEsol single point (4 atoms, 150 k-points, spin-polarised): 5 s on 4 vCPUs (AMD EPYC).", "PBEsol relaxation (4 atoms, 640 k-points, spin-polarised, 6 steps): 14 s on 4 vCPUs (AMD EPYC).", "PBEsol relaxation (4 atoms, 3,888 k-points, spin-polarised, 4 steps): 12 s on 16 vCPUs (AMD EPYC).", "PBEsol DFPT electron–phonon coupling with its ground state and Boltzmann resistivity (4 atoms, 9×9×9 k-mesh, 3×3×3 q-mesh, 22×22×22 fine k- and q-mesh, spin-polarised): 8.8 min on 60 vCPUs (Intel Xeon).", "Together these used 8.9 vCPU-hours."]}}